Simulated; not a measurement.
{"formula": "Ba2As2S5", "space_group": "Pca2_1", "property": "surface energy and band edges", "of": {"face": "(1 0 1)", "terminations": ["S, with S at 0.50 Å, S (out of AsS2) at 0.59 Å, half a plane of As at 0.71 Å, S at 0.86 Å, As2S (out of As2S2) at 1.28 Å and S at 1.95 Å beneath it as cut", "half a plane of S, with S at 0.44 Å, S (out of As2S2) at 0.66 Å, As at 0.74 Å, S at 0.87 Å, half a plane of As at 1.10 Å, AsS (out of AsS2) at 1.29 Å and 2 S at 2.03 Å beneath it as cut"]}, "method": {"name": "r²SCAN+rVV10 on a slab", "program": "dft"}, "notes": ["The cut isn't flat, but goes round some atoms.", "The slab's two sides differ, so its energy and stress are their means, and any pair of numbers is in the order of the terminations.", "The slab is bare and stoichiometric. A learned potential (PET-OMat) chose its cut.", "The remaining notes are on the crystal's structure and ground state.", "The gap in r²SCAN+rVV10 is typically 20 to 30% too narrow, by our tests."], "caution": "Some of these results are doubtful; see the notes after them.", "structure": {"cell": {"a": 17.268, "b": 9.254, "c": 11.926}, "sites": [["Ba", "4a", 0.0734, 0.0032, 0], ["Ba", "4a", 0.0751, 0.5061, 0.0117], ["Ba", "4a", 0.1756, 0.5007, 0.346], ["Ba", "4a", 0.1777, 0.9878, 0.3533], ["As", "4a", 0.0062, 0.7211, 0.274], ["As", "4a", 0.1269, 0.1415, 0.66], ["As", "4a", 0.13, 0.7728, 0.7016], ["As", "4a", 0.2403, 0.2731, 0.0832], ["S", "4a", 0.0042, 0.5171, 0.7626], ["S", "4a", 0.0385, 0.9518, 0.7289], ["S", "4a", 0.052, 0.7482, 0.4505], ["S", "4a", 0.0734, 0.2093, 0.4968], ["S", "4a", 0.1168, 0.7615, 0.1789], ["S", "4a", 0.1317, 0.2359, 0.1785], ["S", "4a", 0.1811, 0.7553, 0.8738], ["S", "4a", 0.1968, 0.2462, 0.9045], ["S", "4a", 0.2124, 0.9464, 0.6192], ["S", "4a", 0.2427, 0.508, 0.5968]], "relaxed_in": "r²SCAN+rVV10", "starting_structure": "a measured one from the Crystallography Open Database", "slab": {"atoms": 216, "thickness_A": 29.4, "surface_cell": {"a": 9.25, "b": 20.99, "gamma": 90.0}}}, "values": {"mean_surface_energy_J_per_m2": null, "ionisation_energy_eV": null, "electron_affinity_eV": null}, "ground_state": {"method": "r²SCAN+rVV10", "program": "dft", "energy_above_hull_meV_per_atom": 0, "magnetic_order": "none"}, "notes_on_the_results": {"notes": ["As cut, the slab has an electric field inside, from a polar cut or from charge that passes between its sides, and it wasn't relaxed. Another termination of this face needn't have one. Such a field tilts a slab's levels, and makes its energy depend on its thickness. So its figures are unreliable, and none is given as a value.", "The cut breaks 10.3 Ba–S (3.17 to 3.69 Å), 1.0 As–As (2.75 Å) and 1.0 As–S (2.36 to 2.47 Å) bonds per nm², besides 2.1 Ba–S (4.00 to 4.06 Å) contacts, for the two new faces together."], "on_the_method": {"known_error": "None applies, since it gives no value."}}, "run_times": {"this_property": ["The learned potential PET-OMat, first guess at the structure, which DFT may not use (72 atoms): 16 s on 4 vCPUs (AMD EPYC).", "The learned potential PET-OMat, screening and relaxations of candidate slabs, 7 runs: from 8 s (at most 128 atoms) to 12 min (at most 200 atoms, 10 faces) on 16 vCPUs (AMD EPYC), summing to 21 min.", "r²SCAN+rVV10 relaxation in a fixed cell, 8 runs (cell with vacuum): from 1.8 min (72 atoms, 4 k-points, 8 steps) to 6.8 min (216 atoms, 2 k-points, 7 steps) on 16 vCPUs (Intel Xeon), summing to 35 min.", "r²SCAN+rVV10 single point, 20 runs: from 21 s (72 atoms, 9 k-points) to 6.4 min (216 atoms, 3 k-points, cell with vacuum) on 16 vCPUs, summing to 51 min.", "r²SCAN+rVV10 single point (216 atoms, 18 k-points, cell with vacuum): 18 min on 32 vCPUs (Intel Xeon).", "r²SCAN+rVV10 single point with band energies, 6 runs: from 27 s (72 atoms, 4 k-points, bands at 1 k-point) to 23 min (216 atoms, 2 k-points, bands at 9 k-points, cell with vacuum) on 16 vCPUs (Intel Xeon), summing to 60 min.", "HSE06 single point with band energies (72 atoms, 4 k-points, bands at 3 k-points): 2.7 min on 32 vCPUs (AMD EPYC).", "HSE06 single point, 4 runs (cell with vacuum): from 6.0 min (72 atoms, 4 k-points) to 15 min (144 atoms, 2 k-points) on 16 vCPUs (Intel Xeon), summing to 43 min.", "Together these used 67 vCPU-hours.", "These runs were for 7 cuts of its faces together."]}}